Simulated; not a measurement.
{"property": "how strain changes a hop's barrier", "host": "3C-SiC", "formula": "SiC", "defect": "S on a site of Si paired with a vacancy of Si", "symbol": "S_Si–v_Si", "method": "Plane-wave PAW DFT, in a supercell of 256 sites with one k-point away from Γ, Gaussian smearing of 0.01 eV and no symmetry, at 0 K and without vibrations, dispersion or spin–orbit coupling. The starts are the lowest form and the highest saddle of the lowest path for long-range travel that a search with elastic bands had found in r²SCAN, without strain and with an older build. That path keeps the vacancy within 4.4 Å of the guest. r²SCAN relaxed the atoms to 0.005 eV/Å without strain, and to 0.01 at each strain of the series. The saddle, to twice those forces, came from a minimum-mode search that tested its curvature and order once but not its ends, and was mostly followed by relaxations across that mode and our own Newton steps along it. HSE06 and PBEsol each moved the atoms again, without strain. Each method has its own lattice and elastic constants, and its cutoff's middle is 450 eV in r²SCAN, 390 eV in HSE06 and 390 eV in PBEsol. Each relaxed cell was searched for lower electronic states, with an open shell's net spin held. A strained one starts from the unstrained structure and magnetic order, so another form may come lower under strain. Dipoles come from the stress less the perfect supercell's, averaged over the defect's own symmetry. Charged formation energies have Kumagai and Oba's correction, with r²SCAN's static permittivity and its slope in the strain. Their dipoles take the band edge's own slope, in place of the program's estimated offset. A barrier is a plain difference of energies.", "known_error": "This kind missed its check against measurements. The main methods missed five measured migration volumes, all small, by 93% of their mean size on average. Only one was in a host with a gap, germanium, where r²SCAN has the right sign but over twice the size. No saddle's anisotropy was checked. A migration volume can depend on the supercell's size, mostly in oxides and Ge. In r²SCAN a larger supercell changed 13 of 77 migration volumes by over 10% and 0.5 Å³, with a median of 19% among those. Ten of them were among the 32 in oxides, and two among the five in Ge.", "definitions": "Strain and stress are positive in tension. The conventional cell's a lies along x and its b in the plane of x and y, and tensors are listed as xx, yy, zz, yz, xz and xy. The elastic dipole is minus the formation energy's slope in the strain, with the atoms' chemical potentials fixed. The relaxation volume is that energy's slope in the pressure, where 1 Å³ is 6.24 meV/GPa. It's the crystal's change of volume at a fixed number of sites. An atom's listed neighbours are only its nearest, and may leave out bonds that are over about a tenth longer. So these volumes and the series leave out the new site that a vacancy's atom may take elsewhere, which its formation volume and enthalpy would include. A charged defect's values depend on where its electrons go, and have the Fermi level tied to the valence band's top unless they name the conduction band. Where a strain splits either edge, dipoles and slopes take its mean. The barrier is the saddle's energy over the lowest form's, which needn't lie beside it, and leaves out the defect's formation. The migration dipole is the saddle's less the mean over the lowest form's orientations, and a positive migration volume means that pressure raises the barrier. Under biaxial strain the crystal is a film on the named plane with a free face, and under uniaxial stress a bar along the named direction with free sides, both by linear elasticity. Slopes are for the printed orientation under each equivalent plane or direction. The series takes at each sign the one that lowers the energy most, as if the defect could turn, and does so for the form and the saddle separately, so it gives the easiest copy of this hop, which needn't be enough for long-range travel. The barrier's slopes hold only while a strain splits the lowest form's orientations by less than kT.", "notes": ["This charge needn't be the stable one at a given Fermi level.", "The series changes the barrier by more than the margin at which the search met another saddle on this path and another form. No such rival was strained, so at the larger strains this needn't be the barrier to travel.", "In r²SCAN the search for lower electronic states lowered the saddle by 0.03 eV, and the values are for that lower state."], "host_crystal": {"space_group": "F-43m", "a_b_c_Å": {"r²SCAN": [4.357, 4.357, 4.357], "HSE06": [4.349, 4.349, 4.349], "PBEsol": [4.356, 4.356, 4.356]}, "volume_per_atom_Å3": {"r²SCAN": 10.34, "HSE06": 10.28, "PBEsol": 10.33}, "bulk_modulus_GPa": {"r²SCAN": 226, "HSE06": 232, "PBEsol": 221}, "elastic_constants_in_r²SCAN_GPa": {"C11": 413, "C12": 133, "C44": 260}, "band_gap_eV": {"r²SCAN": 1.72, "HSE06": 2.22, "PBEsol": 1.24}, "gap_under_pressure_meV_per_GPa": {"r²SCAN": -2.8, "HSE06": -2.6, "PBEsol": -4.0}}, "lowest_form": {"charge": 1, "net_spin_μB": 1, "structure_in_r²SCAN": {"point_group_within_0.04_Å": "m", "in_words": "One S has 3 C at 1.82 to 1.84 Å, and lies on a site of Si, which in the perfect crystal has 4 neighbours at a mean 1.89 Å. One C has 3 C at 1.57 to 1.58 Å, and lies 0.47 Å from a site of Si, which in the perfect crystal has 4 neighbours at a mean 1.89 Å. A site of C, which in the perfect crystal has 4 neighbours at a mean 1.89 Å, is empty, with 2 Si at 1.79 Å, 1 S at 1.98 Å and 1 C at 2.35 Å from its middle. The largest moments, in μB, are 0.46 on C.", "nearest_atoms_Å": ["S -1.21 -1.21 -0.32", "C 1.28 1.28 -0.52", "C 2.01 0.10 -1.26", "C 0.10 2.01 -1.26", "C 2.02 2.02 0.67", "Si 0.89 -1.01 2.01", "Si -1.01 0.89 2.01", "C -0.15 -2.25 -1.37", "C -2.25 -0.15 -1.37", "C -2.26 -2.26 0.77"]}, "Bader_charges_and_volumes_in_r²SCAN": "S +0.23 e and 14.5 Å³; C -0.08 e and 9.0 Å³; the perfect host's C -2.89 e and 16.4 Å³; the perfect host's Si +2.89 e and 4.2 Å³", "elastic_dipole_eV": {"r²SCAN": [-15.6, -15.6, -5.9, -0.6, -0.6, 17.4], "HSE06": [-16.9, -16.9, -7.2, -0.6, -0.6, 17.8], "PBEsol": [-16.2, -16.2, -7.5, -0.6, -0.6, 16.4]}, "relaxation_volume_Å3": {"r²SCAN": -8.8, "HSE06": -9.4, "PBEsol": -9.6}, "relaxation_volume_with_the_Fermi_level_at_the_conduction_band_Å3": {"r²SCAN": -9.2, "HSE06": -9.8, "PBEsol": -10.3}}, "saddle": {"charge": 1, "net_spin_μB": 1, "structure_in_r²SCAN": {"point_group_within_0.04_Å": "1", "in_words": "One S has 1 C at 1.89 Å and 2 Si at 2.08 to 2.13 Å, and lies 0.33 Å from a site of C, which in the perfect crystal has 4 neighbours at a mean 1.89 Å. One C has 3 C at 1.62 to 1.63 Å and 1 S at 1.89 Å, and lies 0.29 Å from a site of Si, which in the perfect crystal has 4 neighbours at a mean 1.89 Å. One Si lies between the sites, with 1 S at 2.08 Å, 4 C at 2.10 to 2.15 Å and 2 Si at 2.35 to 2.37 Å. A site of Si, which in the perfect crystal has 4 neighbours at a mean 1.89 Å, is empty, with 3 C at 1.93 to 2.09 Å and 1 S at 1.99 Å from its middle. A site of Si, which in the perfect crystal has 4 neighbours at a mean 1.89 Å, is empty, with 3 C at 1.93 to 2.08 Å and 1 S at 2.12 Å from its middle. The largest moments, in μB, are 0.57 on C, -0.56 on C, 0.17 on C and 0.16 on C.", "nearest_atoms_Å": ["S -0.11 -0.20 -0.75", "C 0.95 0.97 -1.78", "Si -0.26 -0.25 1.32", "C 1.79 1.82 -0.67", "C -0.13 1.84 -2.62", "C 1.82 -0.10 -2.64", "C -0.38 -2.34 1.77", "C -2.37 -0.35 1.77", "C -0.19 1.82 1.78", "C 1.79 -0.16 1.78", "C -2.56 2.01 -0.63", "C 1.99 -2.54 -0.64", "Si -1.49 -1.47 -1.76", "Si 0.90 0.93 2.99", "Si -1.47 -1.44 2.97"]}, "Bader_charges_and_volumes_in_r²SCAN": "S -1.10 e and 19.6 Å³; C +0.03 e and 6.9 Å³; Si +2.51 e and 5.5 Å³", "elastic_dipole_eV": {"r²SCAN": [-10.2, -10.0, 14.8, -0.8, -2.1, 8.1], "HSE06": [-10.9, -11.1, 14.0, 0.0, -2.8, 7.6], "PBEsol": [-12.0, -9.3, 10.8, -1.0, -3.3, 9.7]}, "relaxation_volume_Å3": {"r²SCAN": -1.3, "HSE06": -1.8, "PBEsol": -2.5}, "relaxation_volume_with_the_Fermi_level_at_the_conduction_band_Å3": {"r²SCAN": -1.7, "HSE06": -2.2, "PBEsol": -3.2}}, "hop": {"largest_moves_between_its_ends": "Si by (-2.4, 2.4, 0.0) Å", "barrier_eV": {"r²SCAN": 5.62, "HSE06": 6.16, "PBEsol": 5.85}, "migration_dipole_eV": {"r²SCAN": [2.2, 2.4, 27.1, -0.8, -2.1, 8.1], "HSE06": [2.8, 2.6, 27.7, 0.0, -2.8, 7.6], "PBEsol": [1.3, 4.0, 24.1, -1.0, -3.3, 9.7]}, "migration_volume_Å3": {"r²SCAN": 7.5, "HSE06": 7.6, "PBEsol": 7.1}, "slopes_of_the_barrier": {"meV_per_%_of_biaxial_strain": {"(0 0 1)": {"r²SCAN": 129, "HSE06": 132, "PBEsol": 117}, "(0 1 0)": {"r²SCAN": -278, "HSE06": -288, "PBEsol": -226}, "(1 0 0)": {"r²SCAN": -281, "HSE06": -284, "PBEsol": -272}}, "meV_per_%_of_strain_under_uniaxial_stress": {"[1 1 0]": {"r²SCAN": -8, "HSE06": -1, "PBEsol": -30}, "[1 -1 0]": {"r²SCAN": 145, "HSE06": 141, "PBEsol": 153}, "[1 0 -1]": {"r²SCAN": -168, "HSE06": -178, "PBEsol": -150}, "[0 1 1]": {"r²SCAN": -142, "HSE06": -150, "PBEsol": -135}, "[0 1 -1]": {"r²SCAN": -157, "HSE06": -150, "PBEsol": -154}, "[1 0 1]": {"r²SCAN": -128, "HSE06": -126, "PBEsol": -89}}}, "classical_rates_with_an_assumed_prefactor_of_1e13_per_s": {"at_400_°C": {"log10_of_hops_per_s": {"r²SCAN": -29.1, "HSE06": -33.1, "PBEsol": -30.8}, "factor_at_1_GPa_of_pressure": {"r²SCAN": 0.45, "HSE06": 0.44, "PBEsol": 0.47}, "range_of_the_methods_in_decades": 4.0}, "at_1000_°C": {"log10_of_hops_per_s": {"r²SCAN": -9.3, "HSE06": -11.4, "PBEsol": -10.1}, "factor_at_1_GPa_of_pressure": {"r²SCAN": 0.65, "HSE06": 0.65, "PBEsol": 0.67}, "range_of_the_methods_in_decades": 2.1}}}, "agreement_of_the_methods": "Each of the defect's volumes and slopes has 3 methods. Of the 14 that aren't close to zero, they agree on every sign, and their range is a median 11% of the largest size.", "series_in_r²SCAN": {"hydrostatic_pressure": {"volume_change_%": [-1.5, 0.0, 1.5], "pressure_GPa": [3.5, 0.0, -3.29], "lowest_form": {"mean_distance_from_S_to_its_3_nearest_C_Å": [1.817, 1.827, 1.837]}, "saddle": {"mean_distance_from_S_to_its_1_nearest_C_Å": [1.875, 1.886, 1.897], "mean_distance_from_an_empty_site_of_Si_to_its_neighbours_less_any_that_has_left_its_site_Å": [1.986, 2.006, 2.024]}, "barrier_eV": [5.783, 5.624, 5.465]}, "biaxial_strain_on_(0 0 1)_unless_another_is_named": {"strain_%": [-2.0, -1.0, 0.0, 1.0, 2.0], "stress_GPa": [-9.86, -4.76, 0.0, 4.44, 8.59], "volume_change_per_unit_strain": 1.35, "lowest_form": {"plane": ["(0 0 1)", "(0 0 1)", null, "(0 1 0)", "(0 1 0)"], "mean_distance_from_S_to_its_3_nearest_C_Å": [1.811, 1.819, 1.827, 1.837, 1.847]}, "saddle": {"plane": ["(0 0 1)", "(0 0 1)", null, "(1 0 0)", "(1 0 0)"], "mean_distance_from_S_to_its_1_nearest_C_Å": [1.864, 1.874, 1.886, 1.895, 1.905], "mean_distance_from_an_empty_site_of_Si_to_its_neighbours_less_any_that_has_left_its_site_Å": [1.97, 1.988, 2.006, 2.022, 2.04]}, "barrier_eV": [5.542, 5.592, 5.624, 5.38, 5.111]}, "uniaxial_stress_along_[1 1 0]_unless_another_is_named": {"strain_%": [-1.0, 0.0, 1.0], "stress_GPa": [-5.02, 0.0, 4.75], "volume_change_per_unit_strain": 0.72, "lowest_form": {"direction": ["[1 -1 0]", null, "[1 1 0]"], "mean_distance_from_S_to_its_3_nearest_C_Å": [1.82, 1.827, 1.829]}, "saddle": {"direction": ["[1 -1 0]", null, "[1 0 -1]"], "mean_distance_from_S_to_its_1_nearest_C_Å": [1.89, 1.886, 1.902], "mean_distance_from_an_empty_site_of_Si_to_its_neighbours_less_any_that_has_left_its_site_Å": [1.994, 2.006, 2.015]}, "barrier_eV": [5.695, 5.624, 5.556]}}, "run_times": ["r²SCAN relaxation and search for lower states of the perfect supercell, in the DFT code (256 atoms): 128 s on 8 vCPUs (AMD EPYC).", "r²SCAN relaxation and search for lower states, in the DFT code (255 atoms): 762 s on 8 vCPUs (AMD EPYC).", "r²SCAN relaxations and searches for lower states under strain of the perfect supercell, in the DFT code, 7 runs (256 atoms): 185 to 572 s each on 8 vCPUs (AMD EPYC).", "r²SCAN relaxations and searches for lower states under strain, in the DFT code (255 atoms): 3,578 s on 8 vCPUs (Intel Xeon).", "r²SCAN saddle search and search for lower states, in the DFT code (255 atoms): 4,623 s on 8 vCPUs (AMD EPYC).", "r²SCAN saddle searches and searches for lower states under strain, in the DFT code (255 atoms): 9,251 s on 8 vCPUs (AMD EPYC).", "HSE06 relaxation and search for lower states of the perfect supercell, in the DFT code (256 atoms): 32 s on one H200.", "HSE06 relaxation and search for lower states, in the DFT code (255 atoms): 30 s on one H100.", "HSE06 saddle search and search for lower states, in the DFT code (255 atoms): 46 s on one H100.", "PBEsol relaxation and search for lower states of the perfect supercell, in the DFT code (256 atoms): 73 s on 8 vCPUs (AMD EPYC).", "PBEsol relaxation and search for lower states, in the DFT code (255 atoms): 236 s on 8 vCPUs (AMD EPYC 9755).", "PBEsol saddle search and search for lower states, in the DFT code (255 atoms): 1,257 s on 8 vCPUs (AMD EPYC 9755)."]}